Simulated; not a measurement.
{"formula": "Be2NpI8", "space_group": "C2/m", "property": "Mössbauer parameters", "of": {"nucleus": "237Np"}, "method": {"name": "r²SCAN+rVV10", "program": "dft", "known_error": "In our tests its isomer shifts missed 6 measured ones by 6 mm/s on average, of a range of 92."}, "notes": ["The parameters are for atoms at rest. They are calculated with harder PAW data than usual. Velocities are for the γ ray of 59.54 keV. The coupling is eQVzz, for the ground level's tabulated quadrupole moment Q of +3886 mb (Stone, IAEA, INDC(NDS)-0833, 2021).", "The isomer shift is against NpAl₂, from the density at the nucleus by a straight line that is fitted to the measured shifts of 6 sites. So few sites, of which only one is in a metal, make the known error itself unsure. The one of Np(VI) was missed by 16 mm/s when it was left out of the fit. We haven't compared this nucleus's calculated couplings with measured ones.", "Spin–orbit coupling is left out, which can move the gradients at and beside Np and I. In our tests it moved some heavy elements' by next to nothing, and Bi's in Bi₂Se₃ by over half.", "The gradients are those of the magnetic state, whose order, uneven filling of the orbitals or slight distortion can give a site a gradient or an asymmetry that the structure's symmetry forbids.", "The remaining notes are on the crystal's structure and ground state.", "A partly filled 5f shell has several states in r²SCAN, and a calculation can end in one that is up to 0.1 eV per atom above the lowest, with another gap and another ranking of the magnetic orders.", "The ground state's moments on neptunium are the spins alone, without the orbital moments that spin–orbit coupling brings. The real moments on neptunium, and their order, may be quite different, or they may vanish.", "r²SCAN puts the filled 5f levels of neptunium too high and the empty ones too low, so the real gap may be much wider than r²SCAN's, as it was by 1.5 to 2 eV in our tests of three dioxides.", "r²SCAN+rVV10 can choose the wrong magnetic order, or give one to a crystal that really has none."], "caution": "The crystal's structure or ground state is in some doubt; see the notes after the results.", "structure": {"cell": {"a": 14.25, "b": 8.663, "c": 6.777, "beta": 92.74}, "sites": [["Be", "4i", 0.1797, 0, 0.6341], ["Np", "2a", 0, 0, 0], ["I", "4i", 0.1744, 0, 0.2689], ["I", "4i", 0.3359, 0, 0.7398], ["I", "8j", 0.092, 0.2297, 0.7421]], "relaxed_in": "r²SCAN+rVV10", "starting_structure": "a calculated one from the Alexandria database"}, "values": {"sites": {"Np": {"isomer_shift_mm_per_s": 3, "quadrupole_coupling_mm_per_s": null}}}, "ground_state": {"method": "r²SCAN+rVV10", "program": "dft", "energy_above_hull_meV_per_atom": 61, "magnetic_order": "antiferromagnetic"}, "notes_on_the_results": {"notes": ["At Np the calculation gives a quadrupole coupling eQVzz of −15.66 mm/s, from Vzz = −8.00 at 44° to its shortest bond (to I) and η = 0.64, with Vzz in 10²¹ V/m².", "No quadrupole coupling is given as a value, since the f shell may be partly filled, and this calculation can't be relied on for which of its orbitals are filled.", "No hyperfine field is given, since at Np it usually comes mostly from the 5f electrons' orbital moment, which needs spin–orbit coupling.", "The remaining notes are on the crystal's structure and ground state.", "The crystal's relaxation moved far from the starting structure.", "The ground state's band edges weren't searched for again with spin–orbit coupling, so its gap with that may be too wide."]}, "run_times": {"this_property": ["r²SCAN+rVV10 single point with electric field gradients, with its SCF unconverged (22 atoms, 48 k-points, spin-polarised, 800 eV cutoff): 2.3 h on 16 vCPUs (Intel Xeon).", "r²SCAN+rVV10 single point with electric field gradients (22 atoms, 48 k-points, spin-polarised, 800 eV cutoff): 44 min on 32 vCPUs (Intel Xeon).", "Together these used 61 vCPU-hours."]}}